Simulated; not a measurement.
{"formula": "Mg5Au6", "space_group": "Immm", "property": "optical response and colour of a metal", "method": {"name": "r²SCAN", "program": "dft", "known_error": "In our tests on 21 metals, its reflectance near 633 nm missed the measured one by 4 percentage points in the median, but by 19 to 28 in copper, TiN and AuAl₂, and in an earlier test by 38 in VN."}, "notes": ["The spectrum is that of independent particles, without local fields or spin–orbit coupling. The free electrons' damping isn't calculated, but taken as 0.1 eV. The transitions between bands are smeared by 0.1 eV, and their lifetimes, which would smooth peaks and dips, are left out.", "A reflectance is a flat surface's at normal incidence, and the colour is that of its mirror reflection in daylight. They and ε are means over polarisations. The film is free-standing and has that mean ε, and the sunlight is AM1.5G. The sphere is far smaller than the wavelength, and a value for a range is a mean over photon energy.", "r²SCAN puts the filled d bands of Au too high, so any transitions from them begin too low, in a true metal by some tenths of an eV.", "The lowest plasmon is taken as the first energy at which ε₁ rises through zero with an ε₂ under 2, or under 5 if that zero is sharp. The strongest peak of energy loss can lie far higher."], "structure": {"cell": {"a": 4.578, "b": 6.404, "c": 13.578}, "sites": [["Mg", "2a", 0, 0, 0], ["Mg", "4i", 0, 0, 0.3192], ["Mg", "4j", 0.5, 0, 0.1634], ["Au", "4h", 0, 0.2293, 0.5], ["Au", "8l", 0, 0.2717, 0.1524]], "relaxed_in": "r²SCAN", "starting_structure": "a calculated one from the Alexandria database"}, "values": {"unscreened_plasma_energy_of_free_electrons_eV": 6.8, "least_unscreened_plasma_energy_over_polarisations_eV": 5.92, "polarisation_of_plasmon_and_onset": "along b", "lowest_plasmon_eV": 7.81, "interband_onset_eV": null, "reflectance_percent": {"450 nm": 84, "550 nm": 84, "633 nm": 83, "650 nm": 83}, "permittivity_at_633_nm": {"ε1": -28, "ε2": 17}, "interband_ε2": {"0.5 eV": 115, "0.75 eV": 55, "1 eV": 39, "1.25 eV": 28, "1.5 eV": 26, "2 eV": 15, "3 eV": 3.4, "5 eV": 2.7}, "plasmonic_quality_−ε1/ε2_at_633_nm": 1.6, "colour_CIELAB": {"L*": 93, "a*": 0, "b*": 0, "C*": 0}, "sunlight_absorbed_by_an_opaque_piece_percent": 17, "daylight_through_a_10_nm_film_percent": 23, "width_of_hyperbolic_range_eV": 0.0, "absorption_of_a_small_sphere_in_water_um2_per_um3": {"400 to 700 nm": 9.4, "700 to 1350 nm": 2.4}, "mean_interband_ε2_from_800_to_2500_nm": 45}, "ground_state": {"method": "r²SCAN", "program": "dft", "energy_above_hull_meV_per_atom": 58, "magnetic_order": "none"}, "notes_on_the_results": {"notes": ["The free electrons' plasma energy is 6.80 eV (7.0 along a, 7.4 along b and 5.9 along c). The plasmon is given for light polarised along b, where the crystal conducts best. With the transitions between bands, the lowest plasmon lies at 7.81 eV, where that polarisation's ε₁ rises through zero and ε₂, with the free electrons' part, is 1.9. By axis, the lowest plasmons are: 7.81 eV along a, 7.81 eV along b and 7.89 eV along c.", "Up to 8 eV, the mean ε₂ of the transitions between bands has a local peak of 3.5 at 5.8 eV. For light polarised along b, the ε₂ of the transitions between bands is already over 1 at 0.3 eV, the lowest energy that is looked at, so no onset is given. A clear window, in which it stays under 1 just above the plasmon, is looked for only where the plasmon lies under 5 eV.", "At 633 nm, depending on the polarisation, it reflects 83% along a, 86% along b and 81% along c, a contrast of 4 points by the unrounded values.", "Between 0.5 and 5 eV, a small sphere of it in water absorbs with its most prominent peak at 4.15 eV, where its cross-section for each volume is 187 μm² per μm³ and ε is −3.2 + 2.0i. The sphere's plasmon needs ε₁ near −3.5 and a small ε₂.", "From 7.81 eV to 7.89 eV, ε₁ is negative for one polarisation and positive for another. But to count as hyperbolic it has to be larger in size than ε₂ in both, and no such range is 0.05 eV wide. Within that stretch it comes nearest at 7.85 eV, where ε is 0.03 + 1.9i along a, 0.03 + 1.8i along b and −0.03 + 1.8i along c.", "The remaining notes are on the crystal's structure and ground state.", "The crystal's relaxation began in space group C2/m with 11 atoms in the primitive cell, and ended within 0.03 Å of the higher symmetry of space group Immm."]}, "run_times": {"this_property": ["r²SCAN single point with independent-particle optics (11 atoms, 320 k-points, 160-point k-mesh for the optics, 144 bands, k·p interpolation between the k-points): 2.5 min on 4 vCPUs (Intel Xeon)."]}}